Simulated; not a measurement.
{"formula": "KZn2(BO3)Cl2", "space_group": "R32", "property": "point defect", "of": {"defect": "N on O's site"}, "method": {"name": "HSE06 supercell at one k-point, with the atoms held where r²SCAN left them after a search in PBEsol, and corrected for its size, with a higher spin's energy counted from its closed shell's by a second code", "program": "VASP 6.6.1, with our DFT code for the band gap and the permittivities, our DFT code for the energy of a higher spin against its closed shell, and pydefect 0.10.1 for the correction", "known_error": "Only two deep acceptors' levels were checked, which were 0.06 and 0.13 eV deeper than measured. None of those checks against measurement had a state whose energy was counted from its closed shell's by a second code, as one is here."}, "notes": ["Charges from +1 to −1 were calculated, in a supercell of 54 atoms whose images lie 9.9 Å apart. There, at one mean-value k-point, away from Γ, VASP relaxed ten defect structures with PBEsol, and then, with r²SCAN, the best at each charge that the defect held. A relaxation stops, often at its first step in the second functional, once it is predicted to gain under 4 meV more in the first or 8 meV in the second, and that gain is counted. One that runs out of steps may have up to 50 meV left. The size correction (after Kumagai and Oba) uses a static permittivity of 4.6 to 5.6 by axis.", "The remaining notes are on the crystal's structure and ground state.", "The gap in r²SCAN is typically 20 to 30% too narrow, by our tests."], "caution": "Some of these results are doubtful; see the notes after them.", "values": {"host_band_gap_eV": 5.59, "stable_charges": null, "transition_levels": [{"charges": "+1/0", "above_valence_band_eV": null, "below_conduction_band_eV": null}, {"charges": "0/-1", "above_valence_band_eV": 3.1, "below_conduction_band_eV": 2.49}]}, "structure": {"cell": {"a": 4.948, "c": 26.383}, "sites": [["K", "3a", 0, 0, 0], ["Zn", "6c", 0, 0, 0.1944], ["B", "3b", 0, 0, 0.5], ["O", "9e", 0.2774, 0, 0.5], ["Cl", "6c", 0, 0, 0.2798]], "relaxed_in": "r²SCAN", "starting_structure": "a calculated one from the Materials Project"}, "ground_state": {"method": "r²SCAN", "program": "our DFT code", "energy_above_hull_meV_per_atom": 0, "magnetic_order": "none"}, "notes_on_the_results": {"notes": ["VASP then ran HSE06 on three of the defect's structures and on the perfect cell, with the atoms held. Those are the states that were stable in r²SCAN or might become so, and the hybrid hasn't tested any other charge. The valence-band top is the perfect cell's highest level, moved by r²SCAN's step from its k-point to the true top, and the gap of 5.6 eV is HSE06's by our DFT code.", "The level (0/−1) lies 3.10 eV above the valence-band top and 2.49 eV below the conduction-band bottom.", "At a charge of −1, it has 1 B at 1.38 Å and 2 Zn at 1.88 Å, where O had 1 B at 1.37 Å and 2 Zn at 1.95 Å. At a charge of 0, with one unpaired electron and 81% of the atoms' spin on one N, it has 1 B at 1.45 Å and 2 Zn at 1.96 Å, where O had 1 B at 1.37 Å and 2 Zn at 1.95 Å. At a charge of +1, with two unpaired electrons and 65% of the atoms' spin on one N, it has 1 B at 1.49 Å and 2 Zn at 2.01 Å, where O had 1 B at 1.37 Å and 2 Zn at 1.95 Å.", "Where a closed shell's last filled and first empty orbitals lay close in energy and were at least partly localised, our DFT code relaxed it in r²SCAN both without spin and as a triplet. For the charge of +1, where they lay 0.22 eV apart, the triplet was then relaxed in VASP too, and there it lies 0.47 eV lower than the closed shell, and so takes its place. Our DFT code then ran HSE06 on both spins, each held at its own structure in r²SCAN. The higher spin's energy is VASP's for the closed shell plus our DFT code's difference, and its atoms' spins are our DFT code's, by Hirshfeld's partition. In HSE06 the triplet at +1 is 0.96 eV lower than the closed shell, and takes its place. No state with opposed spins and no net moment was sought.", "At a charge of +1, HSE06 leaves a force of 0.8 eV/Å, net of any in the perfect cell, on an atom, so that state might gain up to some tenths of an eV by relaxing.", "Each charge's spin was chosen at a k-point that splits degenerate levels, and in PBEsol unless another came close there or a triplet was run as above, so a higher one may be the true one. Only the nearest neighbours are listed, so longer bonds may be left out.", "HSE06 often makes so wide a gap too narrow, by a few tenths of an eV or, in the widest, by over 2 eV, so levels may lie further from one edge or both than is given, and one just inside the true gap may be missed.", "With two or more holes, this defect may have a lower structure than the search found, since the atoms around it can then bond or move in more ways than were tried. So the values that this is likeliest to change aren't given, and the others are for the structures that were found."]}, "run_times": {"this_property": ["Our DFT code, r²SCAN single point (9 atoms, 50 k-points): 5 s on 4 vCPUs (AMD EPYC).", "Our DFT code, HSE06 single point with band energies (9 atoms, 32 k-points, bands at 1 k-point): 23 s on 16 vCPUs (AMD EPYC).", "Our DFT code, r²SCAN single point with band energies (9 atoms, 108 k-points, bands at 4 k-points): 5 s on 4 vCPUs (AMD EPYC).", "Our DFT code, r²SCAN DFPT Γ-point phonons, permittivity and Born charges with their ground state (9 atoms, 50 k-points, further k-points of its own for the field's response): 16 s on 16 vCPUs (AMD EPYC).", "pydefect, finite-size charge corrections, 13 runs: 2 to 3 s each on 4 vCPUs, summing to 33 s.", "Our DFT code, r²SCAN relaxation of a supercell's atoms, to compare its spins, 2 runs (54 atoms, 1 k-point): 71 s (2 steps) and 9.2 min (spin-polarised, 6 steps) on 4 vCPUs (Intel Xeon).", "Our DFT code, HSE06 single point of a supercell, to compare its spins, 2 runs (54 atoms, 1 k-point): 2.8 min and 7.3 min (spin-polarised) on 4 vCPUs (Intel Xeon).", "Its runs, timed or not, include those on the perfect crystal, and the semilocal search for the defect's structures."]}}